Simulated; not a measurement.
{"reaction": "AlEt3(thf) → AlEt3 + THF", "what": "Loss of thf from triethyl(tetrahydrofuran)aluminium as a neutral molecule, in the gas", "ligands": {"Et": "ethyl", "thf": "tetrahydrofuran"}, "about": "Each species is calculated as one uncharged molecule in vacuum, in its lowest form found, whatever its form in a real solid, liquid or vapour. Molecules are chosen to fill series, and some have never been made.", "series": ["Loss of L from AlEt3L as a neutral molecule, in the gas", "Loss of thf from Al(thf)Z3 as a neutral molecule, in the gas"], "method": {"program": "The DFT code, in Gaussian basis sets, with all electrons and scalar relativity (X2C).", "structures": "Shapes, conformers and spins were searched with the learned potential OrbMol-v2. The lowest few of each spin were then relaxed in PBE0-D3(BJ), which also gave the harmonic vibrations. That used x2c-TZVPPall on C and H, and the energies' basis on other atoms.", "energies": "Single points on those structures, each with a search for lower electronic states, in x2c-TZVPPall (quadruple zeta from K on) with added diffuse functions, and with no counterpoise correction. Open shells are unrestricted, and so is a singlet where that lowers it. Each species has the spin that is lowest in ωB97M-V, which is the main method. ωB97M(2) is a double hybrid.", "CCSD(T)": "On restricted Hartree–Fock orbitals, in x2c-TZVPPall, plus MP2's change on going to x2c-QZVPPall with added diffuse functions. Hf to Hg instead have cc-pwCVTZ-PP and cc-pwCVQZ-PP, with core potentials. The valence is correlated, with any shells just under it, and the rest is frozen. It isn't extrapolated to a complete basis.", "thermal_terms": "An ideal gas at 1 bar, of rigid rotors with PBE0-D3(BJ)'s unscaled harmonic vibrations. The entropy of modes under about 100 cm⁻¹ is damped by Grimme's formula. Only one conformer counts, so entropies and free energies of floppy molecules are rough. All the methods share these terms, and the spin–orbit shift.", "charges_and_bond_orders": "Intrinsic charges and spin populations come from the DFT code's own form of intrinsic atomic orbitals, and bond orders are Wiberg–Mayer indices in similar orbitals.", "spin_orbit_coupling": "Only degenerate radicals' first-order lowering is counted, from their PBE0 orbitals, or for a free atom from the DFT code's built-in PBE atom."}, "check_against_measurements": "On 25 measured binding enthalpies of neutral ligands (mostly CO on transition metals, and amines and ethers on group 13), ωB97M-V is off by a mean of 13 kJ/mol (12%), and misses the marks that were set beforehand. Its changes between like molecules are 52% off, and 23 of the 27 clear ones have the right sign. The other methods' mean errors are PBE0-D3(BJ) 14% (a miss), r²SCAN-D4 17% (a miss), ωB97M(2) 27% (a miss), CCSD(T) 9.9% on 18. CCSD(T)'s leaves out 2 cases with a free Cu atom or opposed spins, withheld by a rule made after this check showed that such values can be far off.", "check_of_the_search": "Of 139 random reactions that were searched again, with 2.5 times the effort and other random starts, 0 of 263 species and 2 of 32 saddles came out over 4 kJ/mol lower. The largest fall in a barrier was 41 kJ/mol (13%). The reaction enthalpies moved by a mean of 0.1 kJ/mol (0.04%). That leaves out 1 whose repeat hadn't ended.", "products_less_reactants": {"enthalpy_at_298_K_kJ_per_mol": {"ωB97M-V": 99.1, "PBE0-D3(BJ)": 92.8, "r²SCAN-D4": 97.3, "ωB97M(2)": 96.9, "CCSD(T)": 100.7}, "agreement": "The 5 values agree on its sign. They span 8 kJ/mol, or 8% of ωB97M-V's.", "its_parts_kJ_per_mol": {"ωB97M-V electronic energy": 106.3, "spin–orbit shift": 0.0, "PBE0-D3(BJ) zero-point energy": -7.5, "heating to 298 K": 0.3}, "PBE0-D3(BJ)_entropy_at_298_K_J_per_mol_K": 174, "ωB97M-V_Gibbs_energy_at_1_bar_kJ_per_mol": {"298 K": 47, "500 K": 11, "700 K": -24}, "D3(BJ)_dispersion's_part_of_PBE0's_value_kJ_per_mol": 24.0}, "the_broken_bond_in_PBE0-D3(BJ)": {"ligand": "thf", "distances_Å": {"Al–O": 1.98}, "bond_order": 0.36, "relaxed_force_constant_N_per_m": 98, "ligand's_intrinsic_charge_e": 0.22, "ligand's_Bader_charge_e": 0.0, "electronic_energy_to_part_the_unrelaxed_fragments_kJ_per_mol": 126, "their_relaxation_afterwards_kJ_per_mol": {"the rest": -23, "the ligand": -3}}, "ceilings_on_the_rate": {"method": "A rough ceiling, as no path was searched: the equilibrium constant, times the rate at which the two products would rejoin if every collision of hard spheres 5 Å across did so, and at most kT/h. A barrier to rejoining, a change of spin or the need to line up makes the real rate lower, perhaps by powers of ten. It's the forward rate alone, in the high-pressure limit, so a small molecule at a reactor's pressure can be far slower, and a surface far faster. The rates aren't checked against measurements, and an error of 10 kJ/mol changes one 8-fold at 300 °C. The methods share their entropies, whose error can be tenfold too, and isn't in the spread.", "200 °C": {"log10_of_the_rate_per_s": {"ωB97M-V": 8.0, "PBE0-D3(BJ)": 8.7, "r²SCAN-D4": 8.2, "ωB97M(2)": 8.3, "CCSD(T)": 7.8}, "spread_across_methods_in_powers_of_ten": 0.9, "in_ωB97M-V": {"set_by": "the products' parting", "ΔH_kJ_per_mol": 97, "log10_of_the_prefactor_of_exp(−ΔH/RT)_per_s": 18.7}}, "300 °C": {"log10_of_the_rate_per_s": {"ωB97M-V": 9.9, "PBE0-D3(BJ)": 10.5, "r²SCAN-D4": 10.1, "ωB97M(2)": 10.1, "CCSD(T)": 9.7}, "spread_across_methods_in_powers_of_ten": 0.7, "in_ωB97M-V": {"set_by": "the products' parting", "ΔH_kJ_per_mol": 95, "log10_of_the_prefactor_of_exp(−ΔH/RT)_per_s": 18.6}}, "400 °C": {"log10_of_the_rate_per_s": {"ωB97M-V": 11.2, "PBE0-D3(BJ)": 11.7, "r²SCAN-D4": 11.3, "ωB97M(2)": 11.4, "CCSD(T)": 11.1}, "spread_across_methods_in_powers_of_ten": 0.6, "in_ωB97M-V": {"set_by": "the products' parting", "ΔH_kJ_per_mol": 94, "log10_of_the_prefactor_of_exp(−ΔH/RT)_per_s": 18.5}}}, "species": [{"species": "AlEt3(thf)", "name": "triethyl(tetrahydrofuran)aluminium", "formula": "C10H23AlO", "spin": "singlet", "starts_relaxed": {"by the learned potential": 48, "by DFT, until clearly higher": 2}, "in_PBE0-D3(BJ)": {"bonds_to_the_centre": [{"ligand": "Et", "count": 3, "distances_Å": {"Al–C": 1.989}, "bond_order": 0.76, "relaxed_force_constant_N_per_m": 201, "ligand's_intrinsic_charge_e": -0.43}, {"ligand": "thf", "count": 1, "distances_Å": {"Al–O": 1.98}, "bond_order": 0.36, "relaxed_force_constant_N_per_m": 98, "ligand's_intrinsic_charge_e": 0.22}], "angles_degrees": {"C–Al–C": [116, 117], "C–Al–O": [100, 101]}, "centre's_charge_e": {"intrinsic": 1.05, "Bader": 2.35}, "dipole_moment_D": 5.61, "highest_filled_level_eV": -6.12, "orbital_gap_eV": 5.64, "zero_point_energy_kJ_per_mol": 821.4, "entropy_at_298_K_J_per_mol_K": 560, "strongest_harmonic_infrared_bands_[cm⁻¹,km/mol]": [[664, 100], [3005, 120], [3014, 152], [3065, 147], [3084, 122]], "atoms_Å": "Al 0.000 0.000 0.000; C 0.163 -2.204 -1.998; C 0.308 -0.691 -1.840; H 0.804 -2.745 -1.295; H -0.864 -2.535 -1.802; H 0.417 -2.564 -3.001; H -0.338 -0.180 -2.565; H 1.326 -0.398 -2.130; C 2.583 -0.038 1.362; C 1.203 -0.699 1.418; H 2.512 1.048 1.478; H 3.075 -0.218 0.401; H 3.265 -0.398 2.139; H 1.322 -1.787 1.339; H 0.765 -0.525 2.410; C -1.065 2.262 1.583; C -0.581 1.888 0.182; H -0.283 2.101 2.331; H -1.917 1.648 1.894; H -1.379 3.307 1.669; H -1.363 2.114 -0.555; H 0.256 2.540 -0.100; C -3.251 -2.471 1.246; C -3.683 -1.991 -0.135; C -2.883 -0.714 -0.302; O -1.686 -0.920 0.480; C -1.776 -2.136 1.251; H -3.429 -3.534 1.406; H -3.771 -1.914 2.027; H -4.755 -1.814 -0.214; H -3.399 -2.719 -0.897; H -3.396 0.159 0.105; H -2.583 -0.510 -1.329; H -1.178 -2.903 0.756; H -1.358 -1.932 2.234"}}, {"species": "AlEt3", "name": "triethylaluminium", "formula": "C6H15Al", "spin": "singlet", "starts_relaxed": {"by the learned potential": 32, "by DFT, until clearly higher": 3}, "in_PBE0-D3(BJ)": {"bonds_to_the_centre": [{"ligand": "Et", "count": 3, "distances_Å": {"Al–C": 1.967}, "bond_order": 0.82, "relaxed_force_constant_N_per_m": 216, "ligand's_intrinsic_charge_e": -0.37}], "angles_degrees": {"C–Al–C": [120]}, "centre's_charge_e": {"intrinsic": 1.12, "Bader": 2.27}, "dipole_moment_D": 0.02, "highest_filled_level_eV": -6.91, "orbital_gap_eV": 6.44, "zero_point_energy_kJ_per_mol": 506.6, "entropy_at_298_K_J_per_mol_K": 437, "strongest_harmonic_infrared_bands_[cm⁻¹,km/mol]": [[652, 193], [3007, 70], [3030, 155], [3090, 109], [3102, 104]], "atoms_Å": "Al 0.000 0.000 0.000; C 2.726 -1.173 0.277; C 1.542 -1.016 -0.677; H 3.141 -0.205 0.565; H 2.434 -1.675 1.203; H 3.542 -1.755 -0.160; H 1.177 -2.004 -0.990; H 1.870 -0.548 -1.614; C -1.163 1.589 2.236; C 0.007 0.689 1.842; H -1.109 1.916 3.279; H -2.123 1.083 2.108; H -1.203 2.491 1.620; H 0.057 -0.178 2.516; H 0.959 1.208 2.010; C -1.438 -0.164 -2.606; C -1.563 0.302 -1.155; H -1.220 -1.233 -2.669; H -2.350 0.013 -3.183; H -0.625 0.350 -3.125; H -2.421 -0.189 -0.676; H -1.816 1.369 -1.119"}}, {"species": "THF", "name": "tetrahydrofuran", "formula": "C4H8O", "smiles": "C1CCOC1", "spin": "singlet"}], "run_times": ["search over shapes, conformers and spins, with the learned potential OrbMol-v2, 3 runs (13 to 35 atoms): 16 to 590 s each on 4 vCPUs (AMD EPYC).", "PBE0-D3(BJ) relaxations and vibrations, in the DFT code (35 atoms): 345 s on 16 vCPUs (AMD EPYC).", "single points in four functionals, with PBE0's charges and bond orders, in the DFT code (35 atoms): 154 s on 16 vCPUs (AMD EPYC).", "PBE0-D3(BJ) relaxations and vibrations, in the DFT code (22 atoms): 84 s on 8 vCPUs (AMD EPYC).", "single points in four functionals, with PBE0's charges and bond orders, in the DFT code (22 atoms): 69 s on 8 vCPUs (AMD EPYC).", "PBE0-D3(BJ) relaxations and vibrations, in the DFT code (13 atoms): 22 s on 4 vCPUs (AMD EPYC).", "single points in four functionals, with PBE0's charges and bond orders, in the DFT code (13 atoms): 46 s on 4 vCPUs (AMD EPYC).", "CCSD(T) in a triple-zeta basis, and MP2 in a quadruple-zeta one, in the DFT code (35 atoms): 45 s on one H200.", "CCSD(T) in a triple-zeta basis, and MP2 in a quadruple-zeta one, in the DFT code, 2 runs (13 to 22 atoms): 18 to 281 s each on 16 vCPUs (AMD EPYC).", "PBE0-D3(BJ) single points of the two unrelaxed fragments, in the DFT code (22 atoms): 10 s on 8 vCPUs (AMD EPYC)."]}